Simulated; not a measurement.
{"formula": "Li2CaGeCl6", "space_group": "C2/c", "property": "Bader charges", "method": {"name": "r²SCAN+rVV10, with Bader's analysis of the density", "program": "our DFT code", "known_error": "In our tests on over 100 crystals, our DFT code's and VASP's mean charges of an element differed by 0.01 e in the median, and by about 0.3 e at most, in perchlorates, where our DFT code's match a calculation with all the electrons."}, "notes": ["Sites are numbered by element in the order of the structure's list, and are given only where an element's atoms differ by 0.05 e or more.", "A Bader charge is not an oxidation state: in a salt it's usually smaller, and in an alloy it also counts how the atoms share the space.", "Our own script averages the atoms' charges, and gives any maximum of the density on a bond between two like atoms of a non-metal or metalloid to those atoms.", "The remaining notes are on the crystal's structure and ground state.", "The gap of a halide in r²SCAN+rVV10 is typically 25 to 35% too narrow, by our tests."], "values": {"mean_charges_e": {"Li": 0.9, "Ca": 1.6, "Ge": 1.2, "Cl": -0.77}, "charges_of_unlike_sites_e": {"Cl1": -0.76, "Cl2": -0.81, "Cl3": -0.73}, "mean_basin_volumes_Å3": {"Li": 3.7, "Ca": 13.1, "Ge": 17.3, "Cl": 34.0}}, "structure": {"cell": {"a": 12.099, "b": 11.809, "c": 6.889, "beta": 99.57}, "sites": [["Li", "8f", 0.1756, 0.087, 0.3203], ["Ca", "4e", 0, 0.4055, 0.25], ["Ge", "4e", 0, 0.7793, 0.25], ["Cl", "8f", 0.1208, 0.24, 0.1132], ["Cl", "8f", 0.1256, 0.4246, 0.6142], ["Cl", "8f", 0.1236, 0.0813, 0.6395]], "relaxed_in": "r²SCAN+rVV10", "starting_structure": "a calculated one from the Alexandria database"}, "ground_state": {"method": "r²SCAN+rVV10", "program": "our DFT code", "energy_above_hull_meV_per_atom": 43, "magnetic_order": "none"}, "run_times": {"this_property": ["Our DFT code, r²SCAN+rVV10 single point with Bader charges (20 atoms, 90 k-points): 11 s on 16 vCPUs (AMD EPYC)."]}}